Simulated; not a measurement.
{"formula": "Cu6TaNbTe8", "space_group": "P-4m2", "property": "infrared spectrum", "method": {"name": "r²SCAN+rVV10, from the harmonic vibrations at Γ and the Born charges, with the response to a field in r²SCAN", "program": "dft", "known_error": "In our tests of r²SCAN on 200 measured infrared and Raman lines of 41 crystals, half of the frequencies were within 1.6% and nine in ten within 7%, soft ones worst, but no intensity was compared with a measurement."}, "notes": ["By symmetry, the optical modes are 5A1 + 3B1, seen in Raman spectra alone; 9B2 + 12E, seen in both Raman and infrared spectra; and 4A2, seen in neither.", "Only a few kinds of bond are examined in naming a mode's motion, so it may also stretch others.", "The lines are at their harmonic, transverse frequencies. Stability away from Γ wasn't calculated. Intensities are areas, averaged over directions and for a mole of the formula as it's written. A relative one has the largest as 100, and is null where symmetry forbids the line. Brackets give the direction of the field that is absorbed. Only the main shares of the kinetic energy are given.", "The values leave out spin–orbit coupling.", "The remaining notes are on the crystal's structure and ground state.", "r²SCAN+rVV10 puts Cu's and Ag's filled d levels too high, so such a compound's gap is typically 0.6 to 1.1 eV too narrow, and can close."], "caution": "Some of these results are doubtful; see the notes after them.", "values": {"infrared_active_lines": 21, "strongest_line_cm-1": 264, "its_intensity_km_per_mol": 60.1, "total_intensity_km_per_mol": 232, "highest_polar_longitudinal_frequency_cm-1": 267, "lines": [{"frequency_cm-1": 39, "symmetry": "A2", "relative_intensity": null, "raman_active": false, "kinetic_energy": "Te 67%, Cu 33%"}, {"frequency_cm-1": 59, "symmetry": "B2 (∥ c)", "relative_intensity": 0, "raman_active": true, "kinetic_energy": "Te 57%, Cu 22%"}, {"frequency_cm-1": 59, "symmetry": "E (⊥ c)", "relative_intensity": 0, "raman_active": true, "kinetic_energy": "Te 63%, Cu 26%"}, {"frequency_cm-1": 65, "symmetry": "A2", "relative_intensity": null, "raman_active": false, "kinetic_energy": "Te 63%, Cu 37%"}, {"frequency_cm-1": 65, "symmetry": "E (⊥ c)", "relative_intensity": 0, "raman_active": true, "kinetic_energy": "Te 63%, Cu 37%"}, {"frequency_cm-1": 72, "symmetry": "E (⊥ c)", "relative_intensity": 0, "raman_active": true, "kinetic_energy": "Te 58%, Cu 29%"}, {"frequency_cm-1": 80, "symmetry": "B1", "relative_intensity": null, "raman_active": true, "kinetic_energy": "Te 73%, Cu 27%"}, {"frequency_cm-1": 95, "symmetry": "B2 (∥ c)", "relative_intensity": 17, "raman_active": true, "kinetic_energy": "Te 64%, Cu 17%, Ta 17%"}, {"frequency_cm-1": 97, "symmetry": "E (⊥ c)", "relative_intensity": 46, "raman_active": true, "kinetic_energy": "Te 68%"}, {"frequency_cm-1": 106, "symmetry": "B2 (∥ c)", "relative_intensity": 9, "raman_active": true, "kinetic_energy": "Te 73%, Cu 19%"}, {"frequency_cm-1": 106, "symmetry": "A1", "relative_intensity": null, "raman_active": true, "kinetic_energy": "Te 75%, Cu 25%"}, {"frequency_cm-1": 116, "symmetry": "E (⊥ c)", "relative_intensity": 6, "raman_active": true, "kinetic_energy": "Te 72%"}, {"frequency_cm-1": 135, "symmetry": "B1", "relative_intensity": null, "raman_active": true, "kinetic_energy": "Te 100%"}, {"frequency_cm-1": 135, "symmetry": "A1", "relative_intensity": null, "raman_active": true, "kinetic_energy": "Te 100%"}, {"frequency_cm-1": 139, "symmetry": "B2 (∥ c)", "relative_intensity": 4, "raman_active": true, "kinetic_energy": "Cu 81%, Ta 16%", "motion": "stretches Cu–Te"}, {"frequency_cm-1": 141, "symmetry": "E (⊥ c)", "relative_intensity": 8, "raman_active": true, "kinetic_energy": "Cu 83%", "motion": "stretches Cu–Te"}, {"frequency_cm-1": 145, "symmetry": "B2 (∥ c)", "relative_intensity": 0, "raman_active": true, "kinetic_energy": "Cu 85%", "motion": "stretches Cu–Te"}, {"frequency_cm-1": 149, "symmetry": "A1", "relative_intensity": null, "raman_active": true, "kinetic_energy": "Te 57%, Cu 43%"}, {"frequency_cm-1": 160, "symmetry": "E (⊥ c)", "relative_intensity": 0, "raman_active": true, "kinetic_energy": "Cu 61%, Te 31%", "motion": "stretches Cu–Te"}, {"frequency_cm-1": 168, "symmetry": "B2 (∥ c)", "relative_intensity": 0, "raman_active": true, "kinetic_energy": "Cu 66%, Te 34%", "motion": "stretches Cu–Te"}, {"frequency_cm-1": 168, "symmetry": "A2", "relative_intensity": null, "raman_active": false, "kinetic_energy": "Cu 63%, Te 37%", "motion": "stretches Cu–Te"}, {"frequency_cm-1": 168, "symmetry": "E (⊥ c)", "relative_intensity": 0, "raman_active": true, "kinetic_energy": "Cu 63%, Te 37%", "motion": "stretches Cu–Te"}, {"frequency_cm-1": 170, "symmetry": "B1", "relative_intensity": null, "raman_active": true, "kinetic_energy": "Cu 73%, Te 27%", "motion": "stretches Cu–Te"}, {"frequency_cm-1": 173, "symmetry": "A2", "relative_intensity": null, "raman_active": false, "kinetic_energy": "Cu 67%, Te 33%", "motion": "stretches Cu–Te"}, {"frequency_cm-1": 173, "symmetry": "E (⊥ c)", "relative_intensity": 3, "raman_active": true, "kinetic_energy": "Cu 68%, Te 31%", "motion": "stretches Cu–Te"}, {"frequency_cm-1": 173, "symmetry": "B2 (∥ c)", "relative_intensity": 2, "raman_active": true, "kinetic_energy": "Cu 70%, Te 29%", "motion": "stretches Cu–Te"}, {"frequency_cm-1": 173, "symmetry": "E (⊥ c)", "relative_intensity": 0, "raman_active": true, "kinetic_energy": "Cu 65%, Te 34%", "motion": "stretches Cu–Te"}, {"frequency_cm-1": 179, "symmetry": "A1", "relative_intensity": null, "raman_active": true, "kinetic_energy": "Te 99%"}, {"frequency_cm-1": 190, "symmetry": "A1", "relative_intensity": null, "raman_active": true, "kinetic_energy": "Te 69%, Cu 31%", "motion": "stretches Cu–Te"}, {"frequency_cm-1": 225, "symmetry": "E (⊥ c)", "relative_intensity": 93, "raman_active": true, "kinetic_energy": "Te 48%, Ta 41%"}, {"frequency_cm-1": 227, "symmetry": "B2 (∥ c)", "relative_intensity": 51, "raman_active": true, "kinetic_energy": "Te 47%, Ta 40%"}, {"frequency_cm-1": 264, "symmetry": "E (⊥ c)", "relative_intensity": 100, "raman_active": true, "kinetic_energy": "Nb 66%, Te 30%", "motion": "stretches Nb–Te"}, {"frequency_cm-1": 266, "symmetry": "B2 (∥ c)", "relative_intensity": 45, "raman_active": true, "kinetic_energy": "Nb 65%, Te 29%", "motion": "stretches Nb–Te"}]}, "structure": {"cell": {"a": 8.347, "c": 5.902}, "sites": [["Cu", "1a", 0, 0, 0], ["Cu", "1b", 0.5, 0.5, 0], ["Cu", "4i", 0.2504, 0.2504, 0.5], ["Ta", "1c", 0.5, 0.5, 0.5], ["Nb", "1d", 0, 0, 0.5], ["Te", "4j", 0.2594, 0, 0.2408], ["Te", "4k", 0.2407, 0.5, 0.2405]], "relaxed_in": "r²SCAN+rVV10", "starting_structure": "a calculated one from the Materials Project"}, "ground_state": {"method": "r²SCAN+rVV10", "program": "dft", "energy_above_hull_meV_per_atom": 0, "magnetic_order": "none"}, "notes_on_the_results": {"notes": ["The second strongest line, at 225 cm⁻¹, is 93% as strong as the strongest, so a small error could make them change places.", "The Born charges, as means over directions and each element's atoms, are 0.23 for Cu, 1.19 for Ta, 1.02 for Nb and −0.45 for Te. A line's dipole needn't follow from the mean Born charges, since their principal values run from −1.62 to 0.16 for Te."]}, "run_times": {"this_property": ["r²SCAN+rVV10 finite-difference Γ-point phonons with their ground state (16 atoms, 54 k-points): 6.2 min on 4 vCPUs (AMD EPYC 9R45).", "r²SCAN DFPT permittivity and Born charges with their ground state (16 atoms, 54 k-points, further k-points of its own for the field's response): 69 s on 16 vCPUs (Intel Xeon).", "Together these used 43 vCPU-minutes."]}}